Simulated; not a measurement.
{"formula": "La5Cu4P4O4Cl2", "space_group": "I4/mmm", "property": "optical response and colour of a metal", "method": {"name": "r²SCAN", "program": "dft", "known_error": "In our tests on 21 metals, its reflectance near 633 nm missed the measured one by 4 percentage points in the median, but by 19 to 28 in copper, TiN and AuAl₂, and in an earlier test by 38 in VN."}, "notes": ["The spectrum is that of independent particles, without local fields or spin–orbit coupling. The free electrons' damping isn't calculated, but taken as 0.1 eV. The transitions between bands are smeared by 0.1 eV, and their lifetimes, which would smooth peaks and dips, are left out.", "A reflectance is a flat surface's at normal incidence, and the colour is that of its mirror reflection in daylight. They and ε are means over polarisations. The film is free-standing and has that mean ε, and the sunlight is AM1.5G. The sphere is far smaller than the wavelength, and a value for a range is a mean over photon energy.", "r²SCAN puts the filled d bands of Cu too high, so any transitions from them begin too low, in a true metal by some tenths of an eV. r²SCAN misplaces the f levels of La, so the transitions from or to them are unreliable.", "The lowest plasmon is taken as the first energy at which ε₁ rises through zero with an ε₂ under 2, or under 5 if that zero is sharp. The strongest peak of energy loss can lie far higher.", "The remaining notes are on the crystal's structure and ground state.", "r²SCAN binds monovalent Cu in oxides too weakly against divalent Cu and the metal, by about 0.1 eV for each Cu atom in our test against measurement. So it makes Cu₂O unstable against CuO and Cu, though the real one is stable."], "values": {"unscreened_plasma_energy_of_free_electrons_eV": 2.09, "least_unscreened_plasma_energy_over_polarisations_eV": 0.03, "polarisation_of_plasmon_and_onset": "across c", "lowest_plasmon_eV": 0.91, "interband_onset_eV": null, "width_of_clear_window_above_plasmon_eV": 0.29, "reflectance_percent": {"450 nm": 37, "550 nm": 36, "633 nm": 28, "650 nm": 28}, "permittivity_at_633_nm": {"ε1": 9.9, "ε2": 2.7}, "interband_ε2": {"0.5 eV": 8.2, "0.75 eV": 2.1, "1 eV": 3.7, "1.25 eV": 6.3, "1.5 eV": 3.9, "2 eV": 2.6, "3 eV": 8.5, "5 eV": 4.0}, "colour_CIELAB": {"L*": 66, "a*": -8, "b*": -5, "C*": 9}, "sunlight_absorbed_by_an_opaque_piece_percent": 67, "daylight_through_a_10_nm_film_percent": 45, "width_of_hyperbolic_range_eV": 0.54, "absorption_of_a_small_sphere_in_water_um2_per_um3": {"400 to 700 nm": 11, "700 to 1350 nm": 4.5}, "mean_interband_ε2_from_800_to_2500_nm": 4.8}, "structure": {"cell": {"a": 4.062, "c": 40.925}, "sites": [["La", "2a", 0, 0, 0], ["La", "4e", 0, 0, 0.1939], ["La", "4e", 0, 0, 0.3663], ["Cu", "8g", 0, 0.5, 0.0612], ["P", "4e", 0, 0, 0.0896], ["P", "4e", 0, 0, 0.4725], ["O", "8g", 0, 0.5, 0.1637], ["Cl", "4e", 0, 0, 0.2728]], "relaxed_in": "r²SCAN", "starting_structure": "a calculated one from the Materials Project"}, "ground_state": {"method": "r²SCAN", "program": "dft", "energy_above_hull_meV_per_atom": 2, "magnetic_order": "none"}, "notes_on_the_results": {"notes": ["The free electrons' plasma energy is 2.09 eV (2.6 across c and 0.0 along c). The plasmon is given for light polarised across c, where the crystal conducts best. With the transitions between bands, the lowest plasmon lies at 0.91 eV, where that polarisation's ε₁ rises through zero and ε₂, with the free electrons' part, is 1.6. By axis, the lowest plasmons are: 0.91 eV across c and none under 8 eV (a zero at 2.63 eV is too damped) along c.", "Up to 8 eV, the mean ε₂ of the transitions between bands has local peaks of 6.4 at 1.3 eV, 15 at 2.5 eV and 7.1 at 7.0 eV. For light polarised across c, the ε₂ of the transitions between bands is already over 1 at 0.3 eV, the lowest energy that is looked at, so no onset is given. But it falls under 1 higher up. Counting only energies below 5 eV, it stays there longest from 0.77 eV, and that stretch ends at 1.19 eV. It stays under 1 from the plasmon up to 1.19 eV, which is a clear window of 0.29 eV.", "At 633 nm, depending on the polarisation, it reflects 27% across c and 31% along c, a contrast of 4 points.", "Between 0.5 and 5 eV, a small sphere of it in water absorbs with its most prominent peak at 0.81 eV, where its cross-section for each volume is 27 μm² per μm³ and ε is −3.1 + 2.0i for the polarisation that absorbs most. By 5 eV that cross-section has risen further, to 34. The sphere's plasmon needs ε₁ near −3.5 and a small ε₂.", "From 0.3 eV, the lowest energy that is looked at, to 0.84 eV the crystal is hyperbolic: ε₁ is negative for one polarisation and positive for another, and in both larger in size than ε₂. The loss matters least at 0.72 eV, where ε is −7.7 + 3.2i across c and 17 + 3.7i along c. Its upper end is set by the negative ε₁, and just beyond it ε is −1.7 + 1.8i across c."]}, "run_times": {"this_property": ["r²SCAN single point with independent-particle optics (19 atoms, 256 k-points, 159 empty bands): 82 min on 16 vCPUs (AMD EPYC)."]}}